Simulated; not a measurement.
{"series": "Films of CaNi2Ge2 (space group I4/mmm) with diffuse faces", "what_changes": "the face and the current's direction", "about": "These values are gathered from the members' own records, and the series may have further members that aren't given here. A pair of members is compared in the methods that have both. The methods disagree on it if two put it in opposite orders, each by more than any stated margin, and it's otherwise too close to tell if one is within that margin. Signs are counted likewise. A percentage is null where the mean size is within the margin. Agreement between methods doesn't show that they're right.", "quantities": [{"quantity": "the resistivity at 10 nm and 295 K, in µΩ cm", "methods_and_checks": ["Plane-wave PAW DFT, on perfect crystals, each at its functional's own 0 K lattice. Each film or square line is a flawless single crystal at 295 K, with the bulk's bands, and with walls that are assumed to scatter every electron diffusely. Grain boundaries, liners, surface states and confinement are left out, so the narrowest widths only show that model's limit. It's solved in the relaxation-time approximation, in which each state takes the transport time of the nearest patch of the Fermi surface in the bulk's full Boltzmann solution for scattering by phonons. A mean is over 192 evenly spread orientations, as for long grains in series. This model passed its lab check on elemental metals' films. With diffuse faces the main method differed from 16 measured rises in resistivity of thin single-crystal films, of 6 elemental metals and nearly all from one laboratory, by 39% on average (12 too low), where our limit for passing is 50%, and gave about half of the one magnet's. It differed from 12 less certain values by a factor of 1.5 on average. An earlier study of this model missed a stricter limit on more films. Lines are unchecked. No compound has a firm check. The indices count a conventional cell whose a, b and c are 4.05, 4.05 and 9.98 Å."], "members": [{"member": "(001), with the current along [100]", "r²SCAN": 23.4, "PBEsol": 22.6, "RPBE": 25.9}, {"member": "(001), with the current at right angles to [100]", "r²SCAN": 23.4, "PBEsol": 22.6, "RPBE": 25.9}, {"member": "(100), with the current along [010]", "r²SCAN": 24.2, "PBEsol": 23.3, "RPBE": 26.6}, {"member": "(100), with the current at right angles to [010]", "r²SCAN": 20.3, "PBEsol": 19.1, "RPBE": 22.5}, {"member": "(110), with the current along [1-10]", "r²SCAN": 23.4, "PBEsol": 22.5, "RPBE": 25.6}, {"member": "(110), with the current at right angles to [1-10]", "r²SCAN": 20.2, "PBEsol": 19.0, "RPBE": 22.4}, {"member": "(101), with the current along [010]", "r²SCAN": 24.2, "PBEsol": 23.3, "RPBE": 26.6}, {"member": "(101), with the current at right angles to [010]", "r²SCAN": 22.2, "PBEsol": 20.8, "RPBE": 24.2}, {"member": "(111), with the current along [1-10]", "r²SCAN": 23.5, "PBEsol": 22.6, "RPBE": 25.7}, {"member": "(111), with the current at right angles to [1-10]", "r²SCAN": 21.6, "PBEsol": 20.3, "RPBE": 23.7}], "agreement": {"margin": 0.2, "all methods": {"on_each_member's_sign": {"agree": 10, "disagree": 0}, "on_each_pair's_order": {"agree": 37, "disagree": 0, "too_close_to_tell": 8}}, "PBEsol against r²SCAN": {"on_each_member's_sign": {"agree": 10, "disagree": 0}, "on_each_pair's_order": {"agree": 37, "disagree": 0, "too_close_to_tell": 8}, "mean_difference": -1.03, "mean_absolute_difference_as_percent_of_the_mean_size": 4.5, "mean_absolute_difference_in_changes_between_members_as_percent_of_their_mean_size": 14.8}, "RPBE against r²SCAN": {"on_each_member's_sign": {"agree": 10, "disagree": 0}, "on_each_pair's_order": {"agree": 37, "disagree": 0, "too_close_to_tell": 8}, "mean_difference": 2.27, "mean_absolute_difference_as_percent_of_the_mean_size": 10.0, "mean_absolute_difference_in_changes_between_members_as_percent_of_their_mean_size": 11.6}}}]}